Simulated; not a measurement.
{"formula": "K2RuCl4F2", "space_group": "C2/m", "property": "electric field gradients and quadrupole couplings", "method": {"name": "r²SCAN", "program": "dft", "known_error": "In our tests on 74 crystals, none a known magnet or with a U, 83 quadrupole couplings lay typically 10% from the measured ones, but small ones can be far off, and in four salts with nearly degenerate d orbitals Fe's Mössbauer splittings were mostly 1.6 to 3 times too large."}, "notes": ["The gradients are for atoms at rest. Vzz is the tensor's principal value of largest size. A coupling is the size of eQVzz/h, for the isotope's tabulated quadrupole moment Q (Stone, IAEA, INDC(NDS)-0833, 2021).", "The gradients are those of the magnetic state, whose order, uneven filling of the orbitals or slight distortion can give a site a gradient or an asymmetry that the structure's symmetry forbids. Where it makes a site's atoms differ, the largest is given. An NQR line leaves out the hyperfine field of that order, which would split it.", "The remaining notes are on the crystal's structure and ground state.", "r²SCAN can choose the wrong magnetic order, or give one to a crystal that really has none."], "caution": "The crystal's structure or ground state is in some doubt; see the notes after the results.", "values": {"sites": {"K": {"Vzz_1e21_V_per_m2": -1.08, "asymmetry": 0.7, "isotope": "39K", "quadrupole_coupling_size_MHz": 1.57, "highest_NQR_line_MHz": 0.849}, "Ru": {"Vzz_1e21_V_per_m2": 15.6, "asymmetry": 0.01, "isotope": "101Ru", "quadrupole_coupling_size_MHz": 174, "highest_NQR_line_MHz": 52.1}, "Cl": {"Vzz_1e21_V_per_m2": 18.0, "asymmetry": 0.2, "Vzz_axis": "towards a neighbouring Ru", "isotope": "35Cl", "quadrupole_coupling_size_MHz": 35.5, "highest_NQR_line_MHz": 17.9}, "F": {"Vzz_1e21_V_per_m2": 12.9, "asymmetry": 0.09}}}, "structure": {"cell": {"a": 10.804, "b": 6.932, "c": 5.502, "beta": 101.52}, "sites": [["K", "4i", 0.3314, 0, 0.6863], ["Ru", "2a", 0, 0, 0], ["Cl", "8j", 0.096, 0.2431, 0.8045], ["F", "4i", 0.1417, 0, 0.2664]], "relaxed_in": "r²SCAN", "starting_structure": "a calculated one from the Alexandria database"}, "ground_state": {"method": "r²SCAN", "program": "dft", "energy_above_hull_meV_per_atom": 15, "magnetic_order": "antiferromagnetic"}, "notes_on_the_results": {"notes": ["By Löwdin's projections, Cl's p orbital along the axis of Vzz holds 1.63 electrons, and the two across it 1.94 each on average. These counts move charge from anions to cations, so they compare only between sites with like neighbours, and to about 0.03 electron. In our tests such counts followed large changes of a gradient, but not always those of about 10%.", "The remaining notes are on the crystal's structure and ground state.", "Without a U, the gap in r²SCAN of a compound with moments on an open d shell can be several times too narrow.", "The ground state leaves out spin–orbit coupling, which is strong on Ru, and can change or remove the moments, and with them the order and any gap."]}, "run_times": {"this_property": ["r²SCAN single point with electric field gradients (18 atoms, 108 k-points, spin-polarised): 23 s on 16 vCPUs (Intel Xeon).", "r²SCAN single point (18 atoms, 108 k-points, spin-polarised): 39 s on 16 vCPUs (Intel Xeon).", "Together these used 17 vCPU-minutes."]}}